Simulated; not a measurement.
{"formula": "CsGeBr3", "space_group": "R3m", "property": "lattice thermal conductivity", "of": {"temperature_K": 600}, "method": {"name": "the phonons' Boltzmann equation with three-phonon, four-phonon and isotope scattering, and wave-like tunnelling between branches, on forces from r²SCAN+rVV10", "program": "The DFT code, phono3py 4.13 and FourPhonon 1.3, with our own scripts for the force constants", "known_error": "In our tests near 300 K, some in PBEsol, crystals that were too anharmonic for this method or had imaginary modes came out at 0.3 to 4 times the measured value."}, "notes": ["The crystal is taken as perfectly ordered, and any mixing of its elements on one kind of site, as in a solid solution, would usually lower the conductivity, and greatly if their masses differ widely.", "Wavevectors q are in the reciprocal axes of the conventional cell.", "The remaining notes are on the crystal's structure and ground state.", "The gap of a halide in r²SCAN+rVV10 is typically 25 to 35% too narrow, by our tests."], "caution": "Some of these results are doubtful; see the notes after them.", "structure": {"cell": {"a": 7.827, "c": 9.849}, "sites": [["Cs", "3a", 0, 0, 0], ["Ge", "3a", 0, 0, 0.4767], ["Br", "9b", 0.1606, 0.8394, 0.3423]], "relaxed_in": "r²SCAN+rVV10", "starting_structure": "a calculated one from the Materials Project"}, "values": {"conductivity_W_per_m_K": null}, "ground_state": {"method": "r²SCAN+rVV10", "program": "dft", "energy_above_hull_meV_per_atom": 0, "magnetic_order": "none"}, "notes_on_the_results": {"notes": ["The conductivity isn't settled, since in displacements as large as thermal motion's at 600 K the cubic forces are 39.0% of the harmonic ones, and we trust force constants of the lattice at rest only up to 30%. The fitted force constants give no imaginary phonon.", "Its phonons' widths are on average 42.5% of their frequencies, counting none as over 100%, where we trust this perturbation theory only up to 8%. Without four-phonon scattering, whose calculated rates are unsure once they are so high, the mean width would be 17.8%. The solution itself came to 0.25 W/(m K), as a mean over directions. That and the figures below may be far off, and count as no values. In our tests, crystals that were too anharmonic mostly came out at 0.4 to 0.9 times their measured conductivities, but CuI at 4 times. The force constants were fitted to the forces in 166 randomly displaced supercells, with Born charges found by perturbation theory with r²SCAN.", "By direction, the solution came to 0.25 W/(m K) in the plane of a and b, and 0.26 along c.", "The heat capacity is 1.18 MJ/(m³ K). In displacements as large as classical thermal motion's, the cubic forces are 39% of the harmonic ones. The strongest bonds set that figure, which says little of a loosely held atom. Over all the modes, most of which carry little heat, the phonons' widths are on average 42.5% of their frequencies, and would be 17.8% without four-phonon scattering. Four-phonon collisions make 40% of the scattering of those that carry the heat.", "Half of the heat is carried by phonons below 98 cm⁻¹, and nine tenths below 175, in a spectrum that reaches 211. Half is carried by free paths of over 0.65 nm, in modes that hold 7.0% of the heat capacity. Half is carried by phonons that are faster than 1.6 km/s, and half by those that live longer than 0.29 ps. These medians follow whichever modes still carry the heat, so more scattering can raise them.", "By frequency, in steps of 20 cm⁻¹ from zero, the shares of the heat are 18, 13, 4, 5, 11, 7, 1, 16, 19 and 5%, with 1% above 200. By branch, counted from the lowest at each wavevector, the first 6 carry 9, 11, 11, 0, 0 and 1%, and the other 9 together 68%.", "These are the 8 modes with the largest shares of the heat on this mesh of 3,267 wavevectors, each with its number of equivalent wavevectors, its frequency, speed and lifetime, and their joint share: branch 3 at q = (1/11, 0, 0), ×6, 12 cm⁻¹, 2.6 km/s, 5.8 ps, 2.4%; branch 2 at q = (1/11, 0, 0), ×6, 7 cm⁻¹, 1.7 km/s, 7.2 ps, 1.3%; branch 1 at q = (1/11, 0, 0), ×6, 6 cm⁻¹, 1.5 km/s, 8.1 ps, 1.1%; branch 3 at q = (1/11, 0, 1/9), ×6, 17 cm⁻¹, 2.6 km/s, 3.1 ps, 1.1%; branch 2 at q = (0, 1/11, 1/9), ×6, 10 cm⁻¹, 1.6 km/s, 6.2 ps, 0.9%; branch 3 at q = (1/11, 1/11, 1/9), ×12, 22 cm⁻¹, 2.4 km/s, 1.8 ps, 0.8%; branch 3 at q = (0, 1/11, 1/9), ×6, 15 cm⁻¹, 2.4 km/s, 2.6 ps, 0.8%; branch 3 at q = (0, 0, 1/9), ×2, 9 cm⁻¹, 2.4 km/s, 7.4 ps, 0.7%. The modes nearest Γ also stand for the longer waves that the mesh misses, so their shares, and those of the lowest frequencies, depend on the mesh. The four-phonon rates are sampled at random, so the lifetime and share of a mode that is scattered mostly that way can be far off.", "It would be 43% higher without four-phonon scattering, the same with one isotope of each element, and the same by relaxation times, which treat every collision as resisting the flow. Tunnelling between modes gives 47% of it, or 0.12 W/(m K), which is left out of the shares of the heat above. Our own correction for the longest sound waves, which phono3py's mesh samples poorly, gives 2% of the conductivity. In grains of 100 nm, whose walls scatter every phonon, it is 0.25 W/(m K), or 100% as much. That includes 0.12 W/(m K) of tunnelling, which was calculated again with the walls' scattering added to the modes' widths. Of the heat in those grains, tunnelling aside, half is carried below 100 cm⁻¹ and nine tenths below 175, and the lowest three branches carry 30%. Tunnelling isn't calculated again for the mean values without four-phonon scattering and with one isotope of each element, but is held at 0.12 W/(m K).", "By the fitted force constants, the lowest optical mode at Γ is 39 cm⁻¹, moving the atoms mostly along c, with 70% of its kinetic energy on Cs and 22% on Br; and the lowest mode of the waves that double the cell, at q = (0, 0, 3/2), is 13 cm⁻¹, with 98% of its kinetic energy on Br. Under 40 cm⁻¹ the fit can be off by tens of cm⁻¹, and can hide a weak instability. A mode can be low because its atoms are heavy, so these shares needn't show which atom is held most loosely.", "At 600 K its phonons are strongly damped. Heat then also shifts their frequencies, which is left out, and can change the value by a third or more.", "A separate calculation of its harmonic spectrum, by frozen waves, found no imaginary mode at its own wavevectors."]}, "run_times": {"this_property": ["Drawing of randomly displaced supercells: 1 s on 4 vCPUs (Intel Xeon).", "r²SCAN+rVV10 single point, 170 runs: from 5 s (20 atoms, 16 k-points) to 18 s (30 atoms, 18 k-points) on 16 vCPUs (AMD EPYC), summing to 29 min.", "r²SCAN DFPT permittivity and Born charges with their ground state (5 atoms, 128 k-points, 686-point k-mesh for the density and further k-points of its own for the field's response): 62 s on 4 vCPUs (AMD EPYC).", "phono3py and FourPhonon, phonon Boltzmann transport with three-phonon scattering and randomly sampled four-phonon processes, after a fit of force constants to given forces (5 atoms, 3,267 three-phonon q-points): 5.2 min on 16 vCPUs (AMD EPYC).", "Together these used 9.2 vCPU-hours."]}}